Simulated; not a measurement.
{"formula": "Zr3Co2IrGa3", "space_group": "P-62m", "property": "optical response and colour of a metal", "method": {"name": "r²SCAN", "program": "dft", "known_error": "In our tests on 21 metals, its reflectance near 633 nm missed the measured one by 4 percentage points in the median, but by 19 to 28 in copper, TiN and AuAl₂, and in an earlier test by 38 in VN."}, "notes": ["The spectrum is that of independent particles, without local fields or spin–orbit coupling. The free electrons' damping isn't calculated, but taken as 0.1 eV. The transitions between bands are smeared by 0.1 eV, and their lifetimes, which would smooth peaks and dips, are left out.", "A reflectance is a flat surface's at normal incidence, and the colour is that of its mirror reflection in daylight. They and ε are means over polarisations. The film is free-standing and has that mean ε, and the sunlight is AM1.5G. The sphere is far smaller than the wavelength, and a value for a range is a mean over photon energy.", "These are the figures of the magnetic order that is given, and can change much with that order. The plasma energy and colour can be far off if the moments are false.", "The lowest plasmon is taken as the first energy at which ε₁ rises through zero with an ε₂ under 2, or under 5 if that zero is sharp. The strongest peak of energy loss can lie far higher. Over 8 eV ε₁ often grazes zero, so the plasmon can be many eV wide, and another zero could have counted. Its energy hasn't been tested against measurement.", "The remaining notes are on the crystal's structure and ground state.", "r²SCAN puts the magnetic metals Cr, Fe and Co too low in energy beside many of their compounds, so one that has been made can seem unstable, most of all where that element is among its competing phases.", "r²SCAN can give a metal moments that are too large, or that the real one lacks, and can choose the wrong order."], "structure": {"cell": {"a": 7.037, "c": 3.387}, "sites": [["Zr", "3f", 0.4016, 0, 0], ["Co", "2d", "1/3", "2/3", 0.5], ["Ir", "1a", 0, 0, 0], ["Ga", "3g", 0.7253, 0, 0.5]], "relaxed_in": "r²SCAN", "starting_structure": "a calculated one from the Open Quantum Materials Database"}, "values": {"unscreened_plasma_energy_of_free_electrons_eV": 2.74, "least_unscreened_plasma_energy_over_polarisations_eV": 2.33, "polarisation_of_plasmon_and_onset": "along c", "lowest_plasmon_eV": 17.25, "interband_onset_eV": null, "reflectance_percent": {"450 nm": 53, "550 nm": 56, "633 nm": 54, "650 nm": 54}, "permittivity_at_633_nm": {"ε1": 14, "ε2": 27}, "interband_ε2": {"0.5 eV": 58, "0.75 eV": 19, "1 eV": 16, "1.25 eV": 16, "1.5 eV": 17, "2 eV": 27, "3 eV": 19, "5 eV": 12}, "colour_CIELAB": {"L*": 79, "a*": -1, "b*": 1, "C*": 2}, "sunlight_absorbed_by_an_opaque_piece_percent": 48, "daylight_through_a_10_nm_film_percent": 16, "width_of_hyperbolic_range_eV": 0.0, "absorption_of_a_small_sphere_in_water_um2_per_um3": {"400 to 700 nm": 10, "700 to 1350 nm": 3.9}, "mean_interband_ε2_from_800_to_2500_nm": 22}, "ground_state": {"method": "r²SCAN", "program": "dft", "energy_above_hull_meV_per_atom": 33, "magnetic_order": "antiferromagnetic"}, "notes_on_the_results": {"notes": ["The free electrons' plasma energy is 2.74 eV (2.3 across c and 3.4 along c). The plasmon is given for light polarised along c, where the crystal conducts best. That polarisation's ε₁ first rises through zero at 0.79 eV, but with an ε₂ of 17 that is too damped to count as a plasmon. The lowest zero that is sharp, or has little loss, is the plasmon at 17.25 eV.", "Up to 8 eV, the mean ε₂ of the transitions between bands has a local peak of 28 at 2.2 eV. For light polarised along c, the ε₂ of the transitions between bands is already over 1 at 0.3 eV, the lowest energy that is looked at, so no onset is given. A clear window, in which it stays under 1 just above the plasmon, is looked for only where the plasmon lies under 5 eV.", "The absorption of a small sphere of it in water has no strong, clear peak between 0.5 and 5 eV, but rises to 44 μm² per μm³ by 5 eV. The sphere's plasmon needs ε₁ near −3.5 and a small ε₂.", "From 2.62 eV to 3.30 eV, ε₁ is negative for one polarisation and positive for another, and that is the widest of several such stretches. But to count as hyperbolic it has to be larger in size than ε₂ in both, and no such range is 0.05 eV wide. Within that stretch it comes nearest at 2.72 eV, where ε is −2.0 + 22i across c and 4.6 + 18i along c."]}, "run_times": {"this_property": ["r²SCAN single point with independent-particle optics (9 atoms, 735 k-points, 139 bands, k·p interpolation between the k-points, spin-polarised): 97 s on 16 vCPUs (AMD EPYC)."]}}